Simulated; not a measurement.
{"formula": "MgHf2Zn3", "space_group": "P4/mmm", "property": "surface energy and work function", "of": {"face": "(1 0 1)", "terminations": ["Mg (out of MgZn), with HfZn at 0.99 Å beneath it as cut", "Zn (out of MgZn), with HfZn at 0.99 Å beneath it as cut"]}, "method": {"name": "r²SCAN on a slab", "program": "dft", "known_error": "In our r²SCAN tests, work functions were 0.2 eV too low on average and up to 0.7 (37 faces of 16 crystals), and five elements' mean surface energies within 21% of measurement; compounds' are untested."}, "notes": ["The surface stress is rough: in our test on one face of a metal, it went from 0.8 to 1.9 N/m with the mesh and the thickness.", "The cut shares one plane's atoms unevenly between the two sides, and a face that ends in a whole plane can have very different values.", "The slab's two sides differ, so its energy and stress are their means, and any pair of numbers is in the order of the terminations.", "The slab is bare and stoichiometric. A learned potential (PET-OMat) chose its cut and starting positions, from which r²SCAN relaxed it, with its middle held. A reconstruction may have been missed, and no other thickness was tried.", "The values leave out spin–orbit coupling."], "structure": {"cell": {"a": 3.06, "c": 11.201}, "sites": [["Mg", "1a", 0, 0, 0], ["Hf", "2g", 0, 0, 0.3301], ["Zn", "1d", 0.5, 0.5, 0.5], ["Zn", "2h", 0.5, 0.5, 0.161]], "relaxed_in": "r²SCAN", "starting_structure": "a calculated one from the Alexandria database", "slab": {"atoms": 30, "thickness_A": 14.8, "surface_cell": {"a": 3.06, "b": 11.61, "gamma": 90.0}}}, "values": {"mean_surface_energy_J_per_m2": 1.72, "work_function_eV": [3.7, 4.15], "mean_tensile_surface_stress_averaged_over_directions_N_per_m": 1.6, "outer_atoms_move_out_from_slab_middle_A": [{"Mg": -0.01}, {"Zn": 0.1}]}, "ground_state": {"method": "r²SCAN", "program": "dft", "energy_above_hull_meV_per_atom": 57, "magnetic_order": "none"}, "notes_on_the_results": {"notes": ["The cut breaks 22.5 Hf–Zn (2.88 Å), 11.3 Mg–Zn (2.82 Å), 8.4 Zn–Zn (3.06 Å), 5.6 Hf–Hf (3.06 Å) and 2.8 Mg–Mg (3.06 Å) bonds per nm², for the two new faces together.", "Another cut of this face gives 1.71 J/m², as the mean of its two sides.", "Another cut of this face gives 1.73 J/m²."]}, "run_times": {"this_property": ["The learned potential PET-OMat, first guess at the structure, which DFT may not use (6 atoms): 15 s on 4 vCPUs (AMD EPYC).", "The learned potential PET-OMat, screening and relaxations of candidate slabs, 3 runs (at most 112 atoms): from 55 s (1 face) to 3.6 min (14 faces) on 16 vCPUs, summing to 5.6 min.", "r²SCAN relaxation in a fixed cell (6 atoms, 144 k-points, cell with vacuum, 4 steps): 23 s on 4 vCPUs (Intel Xeon).", "r²SCAN relaxation in a fixed cell, 5 runs (cell with vacuum): from 53 s (30 atoms, 48 k-points, 5 steps) to 77 s (60 atoms, 24 k-points, 5 steps) on 16 vCPUs (AMD EPYC), summing to 5.2 min.", "r²SCAN single point, 4 runs (6 atoms): from 40 s (1,944 k-points) to 93 s (1,980 k-points) on 4 vCPUs (Intel Xeon), summing to 3.9 min.", "r²SCAN single point, 6 runs: from 21 s (12 atoms, 1,188 k-points) to 72 s (30 atoms, 90 k-points, cell with vacuum) on 16 vCPUs, summing to 5.4 min.", "Together these used 4.6 vCPU-hours.", "These runs were for 6 cuts of its faces together."]}}